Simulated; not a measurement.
{"formula": "Nb6InSn", "space_group": "Amm2", "property": "Bader charges", "method": {"name": "r²SCAN, with Bader's analysis of the density", "program": "our DFT code", "known_error": "In our tests on over 100 crystals, our DFT code's and VASP's mean charges of an element differed by 0.01 e in the median, and by about 0.3 e at most, in perchlorates, where our DFT code's match a calculation with all the electrons."}, "notes": ["Sites are numbered by element in the order of the structure's list, and are given only where an element's atoms differ by 0.05 e or more.", "A Bader charge is not an oxidation state: in a salt it's usually smaller, and in an alloy it also counts how the atoms share the space.", "Our own script averages the atoms' charges, and gives any maximum of the density on a bond between two like atoms of a non-metal or metalloid to those atoms.", "Electrons between the atoms, as in an electride, count as an atom's unless the density has a maximum there.", "The values leave out spin–orbit coupling."], "values": {"mean_charges_e": {"Nb": 0.28, "In": -0.71, "Sn": -0.96}, "charges_of_unlike_sites_e": {"Nb1": 0.2, "Nb2": 0.19, "Nb3": 0.32, "Nb4": 0.32}, "mean_basin_volumes_Å3": {"Nb": 17.7, "In": 21.0, "Sn": 23.0}}, "structure": {"cell": {"a": 4.817, "b": 6.348, "c": 9.809}, "sites": [["Nb", "2a", 0, 0, 0], ["Nb", "2b", 0.5, 0, 0.2649], ["Nb", "4d", 0, 0.2452, 0.2372], ["Nb", "4e", 0.5, 0.2475, 0.0292], ["In", "2a", 0, 0, 0.4819], ["Sn", "2b", 0.5, 0, 0.7844]], "relaxed_in": "r²SCAN", "starting_structure": "a calculated one from the Alexandria database"}, "ground_state": {"method": "r²SCAN", "program": "our DFT code", "energy_above_hull_meV_per_atom": 21, "magnetic_order": "none"}, "run_times": {"this_property": ["Our DFT code, r²SCAN single point with Bader charges (8 atoms, 576 k-points): 68 s on 4 vCPUs (Intel Xeon)."]}}